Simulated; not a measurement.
{"formula": "Ca3IrGa2", "space_group": "Pnma", "property": "electric field gradients and quadrupole couplings", "method": {"name": "r²SCAN", "program": "dft", "known_error": "These runs use's own PAW data, which differ from the ground state's."}, "notes": ["The gradients are for atoms at rest. Vzz is the tensor's principal value of largest size. A coupling is the size of eQVzz/h, for the isotope's tabulated quadrupole moment Q (Stone, IAEA, INDC(NDS)-0833, 2021). A site's number counts its element's sites in the structure's order.", "Spin–orbit coupling is left out, which can move the gradients at and beside Ir. In our tests it moved some heavy elements' by next to nothing, and Bi's in Bi₂Se₃ by over half."], "caution": "Some of these results are doubtful; see the notes after them.", "structure": {"cell": {"a": 11.926, "b": 4.213, "c": 12.332}, "sites": [["Ca", "4c", 0.0605, 0.25, 0.1193], ["Ca", "4c", 0.215, 0.25, 0.7898], ["Ca", "4c", 0.3872, 0.25, 0.0465], ["Ir", "4c", 0.1234, 0.25, 0.3613], ["Ga", "4c", 0.2948, 0.25, 0.4809], ["Ga", "4c", 0.4701, 0.25, 0.8086]], "relaxed_in": "r²SCAN", "starting_structure": "a calculated one from the Alexandria database"}, "values": {"sites": {"Ca1": {"Vzz_1e21_V_per_m2": -1.96, "asymmetry": 0.17, "isotope": "43Ca", "quadrupole_coupling_size_MHz": 1.93, "highest_NQR_line_MHz": 0.412}, "Ca2": {"Vzz_1e21_V_per_m2": -1.94, "asymmetry": 1.0, "isotope": "43Ca", "quadrupole_coupling_size_MHz": 1.91, "highest_NQR_line_MHz": 0.367}, "Ca3": {"Vzz_1e21_V_per_m2": 2.99, "asymmetry": 0.9, "isotope": "43Ca", "quadrupole_coupling_size_MHz": 2.95, "highest_NQR_line_MHz": 0.577}, "Ir": {"Vzz_1e21_V_per_m2": 13.9, "asymmetry": 0.41, "Vzz_axis": "at 89° to its shortest bond (to Ga)", "isotope": "191Ir", "quadrupole_coupling_size_MHz": 275, "highest_NQR_line_MHz": 141}, "Ga1": {"Vzz_1e21_V_per_m2": -10.0, "asymmetry": 0.34, "isotope": "69Ga", "quadrupole_coupling_size_MHz": 41.4, "highest_NQR_line_MHz": 21.1}, "Ga2": {"Vzz_1e21_V_per_m2": 10.9, "asymmetry": 0.69, "isotope": "69Ga", "quadrupole_coupling_size_MHz": 45.1, "highest_NQR_line_MHz": 24.3}}}, "ground_state": {"method": "r²SCAN", "program": "dft", "energy_above_hull_meV_per_atom": 32, "magnetic_order": "none"}, "notes_on_the_results": {"notes": ["At Ir, a coarser mesh of k-points changes the gradient by 6%.", "By Löwdin's projections in the DFT code, Ir's d orbitals hold 8.21 electrons, and dxy + dx²−y² − (dxz + dyz)/2 − dz² is −0.19, with z along the axis of Vzz. These counts move charge from anions to cations, so they compare only between sites with like neighbours, and to about 0.03 electron. A positive imbalance makes Vzz more positive, but uneven p orbitals, which aren't counted, often outweigh it.", "The gradient at Ir is less sure than the known error says.", "At Ca1, Ca2, Ca3, Ga1 and Ga2, a coarser mesh of k-points may change the gradient by up to a quarter, or by 0.04 × 10²¹ V/m² where it is small.", "Where the asymmetry is near 1, Vzz's sign and axis say little."]}, "run_times": {"this_property": ["r²SCAN single point with electric field gradients (24 atoms, 320 k-points): 1.7 min on 16 vCPUs (Intel Xeon).", "r²SCAN single point with electric field gradients on a coarser k-mesh as a check (24 atoms, 144 k-points): 83 s on 4 vCPUs (Intel Xeon).", "r²SCAN single point (24 atoms, 144 k-points): 56 s on 16 vCPUs (Intel Xeon).", "Together these used 47 vCPU-minutes."]}}